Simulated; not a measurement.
{"title": "Selective deposition: H₂ [hydrogen] on what MoO₂(acac)₂ [bis(acetylacetonato)dioxomolybdenum] leaves on amorphous MoO₃ with 4.1 OH per nm² (a model of molybdenum's native oxide)", "notation": "A star marks what is bound to the surface. ·H marks a molecule or ligand that has taken up a hydrogen. acac is acetylacetonato. ·H₂ marks one that has taken up two. Where an atom is called the face's, it may be the fragment's.", "series": [{"series": "Selective deposition: H₂ [hydrogen] on what MoO₂(acac)₂ [bis(acetylacetonato)dioxomolybdenum] leaves on each surface", "what_changes": "the surface"}, {"series": "Selective deposition: H₂ [hydrogen] on what each precursor leaves on amorphous MoO₃ with 4.1 OH per nm² (a model of molybdenum's native oxide)", "what_changes": "the precursor"}, {"series": "Selective deposition: each co-reactant on what MoO₂(acac)₂ [bis(acetylacetonato)dioxomolybdenum] leaves on amorphous MoO₃ with 4.1 OH per nm² (a model of molybdenum's native oxide)", "what_changes": "the co-reactant"}], "method": {"slab": "The slab is a free film of fixed area, which a learned potential quenched from the melt, gave three split water molecules on top, and annealed. r²SCAN+rVV10 then relaxed it, and found no lower form in three anneals of 2 ps from 600 K. Its lower part is held, and its back is bare. It carries the product of the fastest first reaction that was found, O–H* + MoO₂(acac)₂ → O–MoO₂(acac)* + Hacac. For this record DFT relaxed all but the 43 held atoms of the slab's 121 (Mo₂₅C₅H₁₂O₇₉), in a periodic cell of 13.00 by 13.00 Å at 120° (1.46 nm²) that is 30 Å high.", "dft": "Plane-wave PAW DFT, with a cutoff of 540 eV (around which the plane waves fade out), the Γ point alone, Gaussian smearing of 0.01 eV and a dipole correction. Each gas is one molecule in a box, at the same cutoff. Structures were converged on r²SCAN+rVV10's own forces, to 0.03 eV/Å unless a doubt says otherwise, by our optimiser, in which a learned potential only chooses the next point. Each energy is then a single point with a search for lower electronic states, magnetic ones included. The values in HSE06-D3(BJ), optB88-vdW, rev-vdW-DF2 and ωB97M-V are such single points on r²SCAN+rVV10's structures, and not those methods' own minima or saddles. ωB97M-V was run only where r²SCAN+rVV10 gives the slab a gap of over 1.2 eV in all the states concerned.", "search_for_poses": "The bound state is the lowest unreacted one that the searches for reactions met, so only places near the reacting sites were tried.", "search_for_reactions": "The sorts of reaction were chosen by rule, from the molecule's groups and the face's sites. Each was searched with the potential PET-MAD (PET-MAD-S 1.6, learned from r²SCAN without spin), with D3(BJ) added, from many docked starts at a few sites of each kind, by climbing from half-made bonds and by driving them. A second search with a learned potential proposed further paths. DFT followed the likeliest paths of the likeliest sorts, going by their tops and by how firmly their products are held. A product is its own path's, where one was joined, and a lower one may lie at another site. A saddle has a negative curvature in DFT, and was followed down on both sides. No barrier was searched for between the gas, the bound state and a path's own start. A lower path, or another reaction altogether, may exist.", "warnings": "The optimiser's points go through the program's interface for dynamics, which can warn of a trajectory's energy whenever the search jumps to an unrelated structure. A real change of electronic state at a given structure shows against its single point, and is then listed as a doubt.", "states": "All of these are r²SCAN+rVV10's, unless a key names another method. An atom's number is its place in the cell, and a bonded neighbour is any atom within about 1.3 times the sum of the covalent radii, which at a saddle can be a mere contact. Energies count from the surface before the step, with any arriving gas far away. An imaginary wavenumber is from DFT's curvature along a direction that the optimiser's model gave, so its size is a lower limit. Atoms' moments are Hirshfeld's. A slab's gap and edges are those of the whole thin slab at its k-points, surface states and underside included, so they aren't the material's own. Where a molecule has no bound empty level, its LUMO is a state of its box. The dipole is the whole cell's, and is positive where its positive end is on top. Positions are those of the molecule and the atoms that hold it, with the vacuum along +z."}, "known_errors": ["This method's transition states missed our check against measurements: r²SCAN+rVV10 put 18 of 19, mostly of small molecules on silicon and metals, lower against the gas than experiments do, and was off by 0.38 eV on average (76% of their mean size, or 3.7 decades in a rate at 250 °C), and rev-vdW-DF2 by 0.30 eV (59%). A second check judged r²SCAN+rVV10's mean errors by pass marks that we fixed beforehand. Its measurements are mostly of small molecules, and its desorptions mostly of weakly bound ones, near 200 K. The 55 free-energy barriers to desorption from metals were 22% off, mostly too high, which passes, but is no better than guessing one value for all (rev-vdW-DF2 was 30% off, mostly too low, and misses). Without Au and Ag r²SCAN+rVV10's error is 32%, which would miss. The 31 on bare oxides and graphite were 18% off, which passes (rev-vdW-DF2 was 29% off, and misses). The 20 prefactors of desorption were 1.5 decades off, mostly too high, which only just passes, but is no better than guessing one value for all. The 16 free-energy barriers to a first reaction on metals were 26% off, mostly too low, which misses (rev-vdW-DF2 was 26% off, mostly too low, and misses). The 14 free-energy barriers to a layer's decomposition on metals were 51% off, mostly too high, which misses, and is no better than guessing one value for all (rev-vdW-DF2 was 50% off, and misses). The worst was four times too high, in a perfect layer that left its fragments no free site, and 3 more layers gave no value. The 10 chances that a precursor reacts at a collision were 4.2 decades off, too high in 8, which misses, and is no better than guessing one value for all (rev-vdW-DF2 was 4.0 decades off, too high in 8, and misses). About half of those references are our estimates from the dose that saturates a face, whereas the calculation is for its best site. The 12 chances that H₂ or CH₄ reacts at a collision with a metal were 1.6 decades off, too high in 12, which passes (rev-vdW-DF2 was 1.0 decades off, too high in 10, and passes). The 43 full layers' densities were 27% off, which misses. On metals the outcome was right for 42 of 43 molecules that react on heating, and 18 of 27 that leave whole, which misses. Another 5 of its slowest cases hadn't ended. No rate was checked for a precursor of Mo, Ru or Hf, on a native oxide, or for any precursor on a layer.", "In r²SCAN+rVV10, 39 bound states moved by 0.02 eV on average (1% of the binding), and by 0.2 eV at most. The tops of 34 fastest reactions moved by 0.11 eV (11% of the barrier): four were lower by 0.1 to 0.5 eV, and three were higher, the worst by 0.8 and 1.2 eV. Once a slower reaction's top fell by 0.5 eV, which made it the fastest. Both searches share their potentials and their rules for sites, so they can miss the same path.", "Outside the rates, energies are electronic ones, extrapolated to no smearing, with no zero-point, thermal or entropy terms and no spin–orbit coupling. They hold for this slab and coverage, and the slab's size wasn't varied for this case.", "The face is one ideal slab, without steps, defects or impurities other than any that its description names, and it carries one such molecule in each cell.", "These are calculated steps on ideal slabs, and no forecast of whether or where a film grows, even where the methods agree. A rule that we built on such steps called 22 of 50 published cases of selective deposition rightly (44%), where always saying “no selectivity” gets 25."], "binding": {"value": {"quantity": "adsorption energy, which is negative where it binds. With its sign turned it's the barrier to desorption, if none lies in the way of adsorption", "eV": {"r²SCAN+rVV10": -0.08, "HSE06-D3(BJ)": -0.11, "optB88-vdW": -0.12, "rev-vdW-DF2": -0.09, "ωB97M-V": -0.1}, "agreement": "The slab's 5 methods with dispersion agree on the sign, and span 0.04 eV, about a value near zero."}, "held_by": "no bond or hydrogen bond, going by distances", "shortest_distances_Å": {"its H to the face's O": 2.78}, "states": {"the surface alone": {"bonded_neighbours_Å": {"O15": "Mo25 1.67", "O107": "Mo105 1.68"}, "bader_charges_e": {"O15": -0.73, "O107": -0.76}, "gap_eV": {"r²SCAN+rVV10": 1.7, "HSE06-D3(BJ)": 2.4}, "band_edges_from_the_vacuum_eV": {"r²SCAN+rVV10": {"highest_filled": -7.19, "lowest_empty": -5.49}, "HSE06-D3(BJ)": {"highest_filled": -7.68, "lowest_empty": -5.28}}, "dipole_e_Å": 0.72}, "the free molecule": {"bonded_neighbours_Å": {"H122": "H123 0.74", "H123": "H122 0.74"}, "bader_charges_e": {"H122": 0.0, "H123": 0.0}, "homo_lumo_gap_eV": {"r²SCAN+rVV10": 10.91, "HSE06-D3(BJ)": 11.49}}, "the bound molecule": {"bonded_neighbours_Å": {"O15": "Mo25 1.67", "O107": "Mo105 1.68", "H122": "H123 0.74", "H123": "H122 0.74"}, "bader_charges_e": {"O15": -0.73, "O107": -0.77, "H122": 0.01, "H123": 0.0, "sum over the atoms from the gas": 0.01}, "gap_eV": {"r²SCAN+rVV10": 1.71, "HSE06-D3(BJ)": 2.41}, "dipole_e_Å": 0.72}}, "vibrations": {"method": "r²SCAN+rVV10, harmonic, with imaginary wavenumbers written as negative", "moving_atoms": "H2", "zero_point_energy_less_the_reactants_eV": 0.04, "wavenumbers_per_cm": [4387, 184, 154, 136, 107, 100]}, "positions_Å": "O15 0.10 11.53 15.35; Mo25 -0.20 12.48 14.00; Mo105 -3.05 13.76 17.70; O107 -2.03 13.80 19.04; H122 0.58 13.50 18.00; H123 0.93 13.11 17.48"}, "notes_on_the_binding": ["HSE06-D3(BJ)'s values are less sure, since the program warned of the surface alone and the bound molecule (dispersion reference change)."], "reactions": [{"sort": "transfer of its hydrogen to the fragment's acac", "equation": "MoO₂(acac)* + H₂ → MoHO₂* + Hacac", "outcome": "DFT joined no sound path from the reactants to the product. Nor did it find a saddle near the proposed top.", "values": [{"quantity": "barrier, from the bound molecule to the constrained top", "eV": {"r²SCAN+rVV10": 1.47, "HSE06-D3(BJ)": 1.56, "optB88-vdW": 1.52, "rev-vdW-DF2": 1.45, "ωB97M-V": 1.72}, "agreement": "The slab's 5 methods with dispersion span 0.27 eV, or 18% of r²SCAN+rVV10's value."}, {"quantity": "energy of the constrained top, from the reactants apart", "eV": {"r²SCAN+rVV10": 1.39, "HSE06-D3(BJ)": 1.45, "optB88-vdW": 1.39, "rev-vdW-DF2": 1.36, "ωB97M-V": 1.62}, "agreement": "The slab's 5 methods with dispersion agree on the sign, and span 0.26 eV, or 19% of r²SCAN+rVV10's value."}, {"quantity": "reaction energy with the by-product in the gas, from the reactants apart", "eV": {"r²SCAN+rVV10": 2.13, "HSE06-D3(BJ)": 2.09, "optB88-vdW": 2.25, "rev-vdW-DF2": 1.99, "ωB97M-V": 1.99}, "agreement": "The slab's 5 methods with dispersion agree on the sign, and span 0.26 eV, or 12% of r²SCAN+rVV10's value."}], "notes": ["HSE06-D3(BJ)'s values are less sure, since the program warned of the surface before the step, the adsorbed complex, the surface after the step and the constrained top (dispersion reference change)."], "states": [{"state": "the constrained top", "lengths_Å": {"H123–O110": 1.24, "Mo105–H122": 1.92, "H122–H123": 0.97, "Mo105–O110": 3.03, "Mo105–O114": 1.95}, "bonded_neighbours_Å": {"Mo105": "O107 1.67, O106 1.72, O10 1.95, O114 1.95, H122 1.92", "O110": "H123 1.24, C109 1.28", "O114": "C112 1.30, Mo105 1.95", "H122": "H123 0.97, Mo105 1.92", "H123": "H122 0.97, O110 1.24"}, "bader_charges_e": {"Mo105": 2.64, "O110": -1.15, "O114": -1.2, "H122": -0.36, "H123": 0.43}, "gap_eV": {"r²SCAN+rVV10": 1.8, "HSE06-D3(BJ)": 2.52}, "dipole_e_Å": 0.89}, {"state": "the surface after the step", "is": "a minimum", "lengths_Å": {"Mo105–H122": 1.71}, "bonded_neighbours_Å": {"Mo105": "O107 1.67, O106 1.71, O10 1.86, H122 1.71", "H122": "Mo105 1.71"}, "bader_charges_e": {"Mo105": 2.49, "H122": -0.27}, "gap_eV": {"r²SCAN+rVV10": 2.36, "HSE06-D3(BJ)": 3.38}, "band_edges_from_the_vacuum_eV": {"r²SCAN+rVV10": {"highest_filled": -8.24, "lowest_empty": -5.88}, "HSE06-D3(BJ)": {"highest_filled": -9.04, "lowest_empty": -5.66}}, "dipole_e_Å": 0.38, "other_bonds_since_the_reactants": "Mo25–O106 formed"}], "positions_Å": {"the constrained top": "O10 -3.66 11.96 17.53; Mo105 -2.07 13.07 17.70; O106 -1.74 13.23 16.02; O107 -0.99 11.97 18.36; C108 -4.63 17.48 17.19; C109 -3.76 16.42 17.76; O110 -4.19 15.23 17.62; C111 -2.55 16.79 18.41; C112 -1.43 16.01 18.62; C113 -0.19 16.61 19.20; O114 -1.29 14.75 18.30; H115 -5.56 17.52 17.75; H116 -4.91 17.19 16.17; H117 -4.16 18.46 17.18; H118 -2.43 17.84 18.60; H119 -0.29 17.68 19.34; H120 0.02 16.13 20.16; H121 0.66 16.39 18.55; H122 -3.31 13.74 19.00; H123 -3.69 14.42 18.41", "the surface after the step": "O10 -3.73 12.07 17.54; Mo105 -2.66 13.54 17.10; O106 -1.61 13.22 15.79; O107 -1.78 14.05 18.42; H122 -3.63 14.89 16.70"}}, {"sort": "transfer of its hydrogen to the fragment's O", "equation": "MoO₂(acac)* + H₂ → MoHO(OH)(acac)*", "outcome": "DFT joined no sound path from the reactants to the product. A further search near the proposed top found a saddle.", "values": [{"quantity": "barrier, from the bound molecule to the highest saddle", "eV": {"r²SCAN+rVV10": 1.83, "HSE06-D3(BJ)": 1.71, "optB88-vdW": 1.88, "rev-vdW-DF2": 1.74, "ωB97M-V": 1.98}, "agreement": "The slab's 5 methods with dispersion span 0.27 eV, or 15% of r²SCAN+rVV10's value."}, {"quantity": "energy of the highest saddle, from the reactants apart", "eV": {"r²SCAN+rVV10": 1.74, "HSE06-D3(BJ)": 1.6, "optB88-vdW": 1.76, "rev-vdW-DF2": 1.65, "ωB97M-V": 1.88}, "agreement": "The slab's 5 methods with dispersion agree on the sign, and span 0.28 eV, or 16% of r²SCAN+rVV10's value."}, {"quantity": "reaction energy with all the products on the surface, from the reactants apart", "eV": {"r²SCAN+rVV10": 0.57, "HSE06-D3(BJ)": 0.47, "optB88-vdW": 0.69, "rev-vdW-DF2": 0.64, "ωB97M-V": 0.48}, "agreement": "The slab's 5 methods with dispersion agree on the sign, and span 0.22 eV, or 39% of r²SCAN+rVV10's value."}], "notes": ["HSE06-D3(BJ)'s values are less sure, since the program warned of the surface before the step, the surface after the step and the saddle (dispersion reference change)."], "states": [{"state": "the saddle", "lengths_Å": {"H123–O107": 1.23, "Mo105–H122": 1.87, "H122–H123": 1.08}, "imaginary_wavenumber_per_cm": 1511, "bonded_neighbours_Å": {"Mo105": "O106 1.68, O107 1.79, O10 1.95, O114 2.02, O110 2.15, H122 1.87, H123 1.87", "O107": "H123 1.23, Mo105 1.79", "H122": "Mo105 1.87", "H123": "O107 1.23, Mo105 1.87"}, "bader_charges_e": {"Mo105": 2.69, "O107": -0.9, "H122": -0.31, "H123": 0.41}, "gap_eV": {"r²SCAN+rVV10": 1.23, "HSE06-D3(BJ)": 1.9}, "dipole_e_Å": 0.63}, {"state": "the surface after the step", "is": "a minimum", "energy_eV": 0.57, "lengths_Å": {"H123–O106": 0.97, "Mo105–H122": 1.66, "H122–H123": 2.04}, "bonded_neighbours_Å": {"Mo105": "H122 1.66, O107 1.67, O106 1.93, O110 2.01, O114 2.03, O10 2.06", "O106": "H123 0.97, Mo105 1.93", "H122": "Mo105 1.66", "H123": "O106 0.97"}, "bader_charges_e": {"Mo105": 2.55, "O106": -1.1, "H122": -0.14, "H123": 0.6, "sum over the atoms from the gas": 0.46}, "gap_eV": {"r²SCAN+rVV10": 1.73, "HSE06-D3(BJ)": 2.42}, "band_edges_from_the_vacuum_eV": {"r²SCAN+rVV10": {"highest_filled": -7.21, "lowest_empty": -5.49}, "HSE06-D3(BJ)": {"highest_filled": -7.71, "lowest_empty": -5.29}}, "dipole_e_Å": 0.77}]}, {"sort": "addition of its H–H to the fragment's oxygen", "equation": "MoO₂(acac)* + H₂ → (MoO₂(acac)·H₂)*, with its H–H bond parted", "outcome": "DFT joined no sound path from the reactants to the product. Nor did it find a saddle near the proposed top.", "values": [{"quantity": "barrier, from the bound molecule to the constrained top", "eV": {"r²SCAN+rVV10": 1.85, "HSE06-D3(BJ)": 1.83, "optB88-vdW": 1.88, "rev-vdW-DF2": 1.78}, "agreement": "The slab's 4 methods with dispersion span 0.10 eV, or 5% of r²SCAN+rVV10's value."}, {"quantity": "energy of the constrained top, from the reactants apart", "eV": {"r²SCAN+rVV10": 1.77, "HSE06-D3(BJ)": 1.72, "optB88-vdW": 1.76, "rev-vdW-DF2": 1.7}, "agreement": "The slab's 4 methods with dispersion agree on the sign, and span 0.07 eV, or 4% of r²SCAN+rVV10's value."}, {"quantity": "reaction energy with all the products on the surface, from the reactants apart", "eV": {"r²SCAN+rVV10": -0.44, "HSE06-D3(BJ)": -0.88, "optB88-vdW": 0.04, "rev-vdW-DF2": -0.11}, "agreement": "The slab's 4 methods with dispersion disagree on the sign, and span 0.92 eV, or 209% of r²SCAN+rVV10's value."}], "notes": ["HSE06-D3(BJ)'s values are less sure, since the program warned of the surface before the step, the surface after the step and the constrained top (dispersion reference change)."], "states": [{"state": "the constrained top", "lengths_Å": {"H122–O106": 1.28, "H123–O107": 1.43, "H122–H123": 0.99}, "bonded_neighbours_Å": {"O106": "Mo105 1.77", "O107": "Mo105 1.72", "H122": "H123 0.99", "H123": "H122 0.99"}, "bader_charges_e": {"O106": -0.85, "O107": -0.75, "H122": 0.19, "H123": 0.06}, "gap_eV": {"r²SCAN+rVV10": 0.57, "HSE06-D3(BJ)": 1.31}, "dipole_e_Å": 0.67}, {"state": "the surface after the step", "is": "a minimum", "energy_eV": -0.44, "lengths_Å": {"H122–O107": 0.99, "H123–O106": 0.97, "H122–H123": 4.27}, "bonded_neighbours_Å": {"O106": "H123 0.97, Mo105 1.89", "O107": "H122 0.99, Mo105 1.80", "H122": "O107 0.99", "H123": "O106 0.97"}, "bader_charges_e": {"O106": -1.05, "O107": -1.06, "H122": 0.69, "H123": 0.59, "sum over the atoms from the gas": 1.27}, "moments_muB": {"cell": 0.0, "Mo105": -0.75, "Mo45": 0.66}, "gap_eV": {"r²SCAN+rVV10": 0.74, "HSE06-D3(BJ)": 1.71}, "band_edges_from_the_vacuum_eV": {"r²SCAN+rVV10": {"highest_filled": -5.15, "lowest_empty": -4.41}, "HSE06-D3(BJ)": {"highest_filled": -5.9, "lowest_empty": -4.19}}, "dipole_e_Å": 1.39, "other_bonds_since_the_reactants": "O100–Mo105 formed"}]}], "rates": {"about": "Rates are by transition-state theory, from each named method's energies on r²SCAN+rVV10's structures, with a value for each temperature. The spread is the range of the methods' logarithms. rev-vdW-DF2 and optB88-vdW are close kin, so their agreement shows little. Gases are ideal, with their translation, rigid rotation, symmetry number and spin. Calculated vibrations are r²SCAN+rVV10's harmonic ones, of the whole molecule and of the surface's light atoms that it engages. A small imaginary one counts as real, and any under 50 cm⁻¹ is raised to that. Estimated vibrations come from a rule of ours, which turns a gas's rigid motions into soft vibrations and is fitted to calculated ones, so their prefactors are only typical ones. On 919 calculated states, most of them outside that fit, it misses the free energy's thermal part by 12% on average (about 13-fold in a rate at 280 °C), and by far more with bulky ligands, so it's shifted to match a like calculated state where there is one. Where H₂ meets a precursor's fragment, the estimate for a top or an added product is instead the median of the like calculated ones, which misses those by 7% on average. Every site is taken to cover 0.2 nm², to match the calculated one, to ignore its neighbours and to trap each molecule that strikes it while it's empty. Desorption follows from that by detailed balance. “At once” marks a constant over kT/h, about 10¹³ s⁻¹, where this theory fails and no spread is given. A reaction's rate is how fast an unreacted site is converted for good, if that were its only reaction. A product can fall back until its by-product leaves, or until a further step uses it up, which is assumed to take a second. Only the time that a site spends unreacted is counted, so a rate can exceed that step's. The rate includes the wait for a molecule, so it can't exceed the collisions, and methods that all reach that limit may still differ on the barrier. Tunnelling, other conformers and a weakly bound molecule's free gliding are left out, so the spread isn't the whole error. These are single steps on an ideal face, and not rates of growth.", "celsius": [150, 250, 350, 450], "log10_collisions_with_a_site_per_second": [5.3, 5.2, 5.2, 5.1], "the_whole_molecule": {"vibrations": "calculated", "entropy_of_adsorption_J_per_mol_K_at_250_C_and_1_bar": -63, "desorption": {"log10_prefactor_per_second_at_250_C": 12.3, "arrhenius_activation_energy_eV_at_250_C": {"optB88-vdW": 0.03, "HSE06-D3(BJ)": 0.02, "ωB97M-V": 0.01}, "log10_rate_constant_per_second": {"r²SCAN+rVV10": [12.3, 12.3, 12.3, 12.3], "rev-vdW-DF2": [12.3, 12.3, 12.3, 12.3], "optB88-vdW": [11.9, 12.0, 12.0, 12.0], "HSE06-D3(BJ)": [12.0, 12.1, 12.1, 12.1], "ωB97M-V": [12.2, 12.2, 12.2, 12.2], "spread": [0.4, 0.3, 0.3, 0.3]}}, "log10_share_of_sites_taken_if_it_did_not_react": {"r²SCAN+rVV10": [-7.1, -7.1, -7.1, -7.1], "rev-vdW-DF2": [-7.0, -7.1, -7.1, -7.1], "optB88-vdW": [-6.6, -6.8, -6.9, -6.9], "HSE06-D3(BJ)": [-6.8, -6.9, -6.9, -7.0], "ωB97M-V": [-6.9, -7.0, -7.0, -7.0], "spread": [0.5, 0.3, 0.2, 0.2]}}, "reactions": [{"equation": "MoO₂(acac)* + H₂ → MoHO₂* + Hacac", "note": "A constrained structure stands in for its transition state, so its rate is rough.", "vibrations": "calculated and estimated", "over_its_transition_state_from_the_bound_molecule": {"log10_prefactor_per_second_at_250_C": 9.8, "arrhenius_activation_energy_eV_at_250_C": {"r²SCAN+rVV10": 1.45, "rev-vdW-DF2": 1.42, "optB88-vdW": 1.49, "HSE06-D3(BJ)": 1.54, "ωB97M-V": 1.7}, "log10_rate_constant_per_second": {"r²SCAN+rVV10": [-7.4, -4.1, -1.9, -0.3], "rev-vdW-DF2": [-7.1, -3.9, -1.7, -0.1], "optB88-vdW": [-7.9, -4.5, -2.2, -0.6], "HSE06-D3(BJ)": [-8.5, -5.0, -2.6, -0.9], "ωB97M-V": [-10.4, -6.5, -3.9, -2.0], "spread": [3.3, 2.6, 2.2, 1.9]}}, "log10_chance_that_a_colliding_molecule_reacts_before_it_leaves": {"r²SCAN+rVV10": [-22.9, -18.0, -14.8, -12.7], "rev-vdW-DF2": [-21.3, -16.8, -14.1, -12.4], "optB88-vdW": [-24.4, -19.1, -15.6, -13.2], "HSE06-D3(BJ)": [-22.4, -17.7, -14.9, -13.0], "ωB97M-V": [-22.6, -18.7, -16.1, -14.2], "spread": [3.1, 2.3, 2.0, 1.8]}, "log10_rate_per_site_per_second_if_it_were_the_only_reaction": {"r²SCAN+rVV10": [-17.6, -12.8, -9.6, -7.6], "rev-vdW-DF2": [-16.0, -11.5, -8.9], "optB88-vdW": [-19.1, -13.9, -10.5, -8.1], "HSE06-D3(BJ)": [-17.2, -12.5, -9.7, -7.9], "ωB97M-V": [-17.3, -13.5, -10.9, -9.0]}}, {"equation": "MoO₂(acac)* + H₂ → MoHO(OH)(acac)*", "note": "By r²SCAN+rVV10 at 150 °C its product mostly falls back, so its rate rests on the assumed further step, and would be higher if that is quicker.", "vibrations": "calculated and estimated", "over_its_transition_state_from_the_bound_molecule": {"log10_prefactor_per_second_at_250_C": 9.8, "log10_rate_constant_per_second": {"r²SCAN+rVV10": [-11.6, -7.5, -4.7, -2.7], "rev-vdW-DF2": [-10.6, -6.7, -4.0, -2.1], "optB88-vdW": [-12.2, -8.0, -5.2, -3.1], "HSE06-D3(BJ)": [-10.3, -6.4, -3.8, -1.9], "ωB97M-V": [-13.5, -9.0, -6.0, -3.8], "spread": [3.2, 2.6, 2.2, 1.9]}}, "log10_rate_per_site_per_second_if_it_were_the_only_reaction": {"r²SCAN+rVV10": [-19.3, -17.5, -16.4, -15.6], "rev-vdW-DF2": [-19.9, -18.1, -16.9, -16.0], "optB88-vdW": [-20.5, -18.6, -17.3, -16.4], "HSE06-D3(BJ)": [-17.9, -16.5, -15.5, -14.9], "ωB97M-V": [-20.4, -16.7, -15.6, -14.9], "spread": [2.6, 2.1, 1.8, 1.5]}}, {"equation": "MoO₂(acac)* + H₂ → (MoO₂(acac)·H₂)*, with its H–H bond parted", "note": "A constrained structure stands in for its transition state, so its rate is rough.", "vibrations": "calculated and estimated", "over_its_transition_state_from_the_bound_molecule": {"log10_prefactor_per_second_at_250_C": 9.8, "log10_rate_constant_per_second": {"r²SCAN+rVV10": [-11.9, -7.8, -5.0, -2.9], "rev-vdW-DF2": [-11.1, -7.1, -4.4, -2.4], "optB88-vdW": [-12.2, -8.0, -5.2, -3.1], "HSE06-D3(BJ)": [-11.7, -7.6, -4.8, -2.8], "spread": [1.1, 0.9, 0.8, 0.7]}}, "log10_rate_per_site_per_second_if_it_were_the_only_reaction": {"r²SCAN+rVV10": [-19.0, -14.9, -12.1, -10.1], "rev-vdW-DF2": [-18.1, -14.2, -11.6, -10.8], "optB88-vdW": [-18.9, -14.8, -12.4, -11.9], "HSE06-D3(BJ)": [-18.5, -14.5, -11.7, -9.7], "spread": [0.9, 0.7, 0.8, 2.2]}}]}, "run_times": ["r²SCAN+rVV10 relaxation, with the learned potential PET-MAD choosing the steps, 22 runs (108 to 123 atoms): 283 to 2,277 s each on 16 vCPUs (AMD EPYC, Intel Xeon).", "r²SCAN+rVV10 single point, with a search for lower electronic states, 19 runs (108 to 123 atoms): 181 to 890 s each on 16 vCPUs (AMD EPYC, Intel Xeon).", "r²SCAN+rVV10 relaxation of a molecule in the DFT code, with the learned potential PET-MAD choosing the steps, 2 runs (2 to 15 atoms): 13 to 56 s each on 8 vCPUs (AMD EPYC, Intel Xeon).", "r²SCAN+rVV10 single point of a molecule in the DFT code, with a search for lower electronic states, 2 runs (2 to 15 atoms): 18 to 63 s each on 8 vCPUs (AMD EPYC, Intel Xeon).", "search for the step's paths with the learned potential PET-MAD and D3(BJ), 3 runs (123 atoms): 1,980 to 4,707 s each on 16 vCPUs (AMD EPYC).", "first guesses at the step's saddles with the learned potential PET-MAD and D3(BJ), 3 runs (123 atoms): 453 to 737 s each on 16 vCPUs (AMD EPYC).", "searches for saddles and their ends with a learned potential, and not DFT, 9 runs (123 atoms): 21 to 116 s each on one shared H100.", "turning groups about their bonds, with no energies, 3 runs: 2 to 3 s each on 4 vCPUs (AMD EPYC, Intel Xeon).", "checks of the proposed structures with the learned potential PET-MAD and D3(BJ), 3 runs (123 atoms): 452 to 486 s each on 8 vCPUs (AMD EPYC).", "r²SCAN+rVV10 search for saddles and their ends in the DFT code, with the learned potential PET-MAD choosing the steps, 3 runs (123 atoms): 6,751 to 11,471 s each on 32 vCPUs (AMD EPYC, Intel Xeon).", "search for the lowest product with the learned potential PET-MAD and D3(BJ), 3 runs (123 atoms): 617 to 1,483 s each on 16 vCPUs (AMD EPYC).", "r²SCAN+rVV10 search near a path's top in the DFT code, with the learned potential PET-MAD choosing the steps, 3 runs (123 atoms): 505 to 2,484 s each on 16 vCPUs (AMD EPYC, Intel Xeon).", "rev-vdW-DF2 single point, with a search for lower electronic states, 8 runs (108 to 123 atoms): 56 to 340 s each on 16 vCPUs (AMD EPYC, Intel Xeon).", "optB88-vdW single point, with a search for lower electronic states, 8 runs (108 to 123 atoms): 49 to 182 s each on 16 vCPUs (AMD EPYC, Intel Xeon).", "HSE06-D3(BJ) single point, with a search for lower electronic states, 8 runs (108 to 123 atoms): 539 to 1,292 s each on 16 vCPUs (AMD EPYC, Intel Xeon).", "ωB97M-V single point, with a search for lower electronic states, 6 runs (108 to 123 atoms): 1,511 to 5,133 s each on 16 vCPUs (AMD EPYC, Intel Xeon).", "anneals by molecular dynamics, and relaxations with a learned potential, and not DFT, 3 runs (108 to 123 atoms): 64 to 78 s each on one shared H100.", "rev-vdW-DF2 single point of a molecule in the DFT code, with a search for lower electronic states, 2 runs (2 to 15 atoms): 10 to 31 s each on 8 vCPUs (AMD EPYC).", "optB88-vdW single point of a molecule in the DFT code, with a search for lower electronic states, 2 runs (2 to 15 atoms): 10 to 32 s each on 8 vCPUs (AMD EPYC).", "HSE06-D3(BJ) single point of a molecule in the DFT code, with a search for lower electronic states, 2 runs (2 to 15 atoms): 9 to 43 s each on 8 vCPUs (AMD EPYC).", "ωB97M-V single point of a molecule in the DFT code, with a search for lower electronic states, 2 runs (2 to 15 atoms): 25 to 98 s each on 8 vCPUs (AMD EPYC).", "r²SCAN+rVV10 force constants by finite differences in the DFT code, 3 runs (108 to 123 atoms): 284 to 1,566 s each on 16 vCPUs (Intel Xeon).", "r²SCAN+rVV10 force constants by finite differences in the DFT code, 2 runs (2 to 15 atoms): 25 to 1,279 s each on 8 vCPUs (AMD EPYC, Intel Xeon)."]}